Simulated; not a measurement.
{"formula": "CdScF5", "space_group": "C2/c", "property": "spin–orbit splittings at the band edges", "method": {"name": "r²SCAN with spin–orbit coupling", "program": "dft", "known_error": "In our tests on 11 semiconductors with no atom heavier than tellurium, r²SCAN's split-off energies were typically 5% under the measured ones (in Carrier and Wei, arXiv:cond-mat/0403409), while its gaps are usually too narrow, and its spin splittings have had only one test against measurement (Sakano et al., arXiv:1205.3005)."}, "notes": ["The bands, and so the gap, were made self-consistent with spin–orbit coupling, with no atom moved.", "The crystal has an inversion, which with time reversal keeps every level twofold, so no band's spins are split.", "The remaining notes are on the crystal's structure and ground state.", "The gap of a halide in r²SCAN is typically 25 to 35% too narrow, by our tests."], "structure": {"cell": {"a": 9.083, "b": 6.592, "c": 7.808, "beta": 115.33}, "sites": [["Cd", "4e", 0, 0.4611, 0.25], ["Sc", "4a", 0, 0, 0], ["F", "4e", 0, 0.0892, 0.25], ["F", "8f", 0.0206, 0.3009, 0.9701], ["F", "8f", 0.2393, 0.0365, 0.6269]], "relaxed_in": "r²SCAN", "starting_structure": "a calculated one from the Alexandria database"}, "values": {"r²SCAN_gap_without_the_coupling_eV": 5.79, "r²SCAN_gap_with_the_coupling_eV": 5.78, "valence_top_at": "Γ", "conduction_bottom_at": "Γ", "valence_spin_splitting_meV": 0, "valence_spin_splitting_coefficient_α_eV_Å": 0, "conduction_spin_splitting_meV": 0, "conduction_spin_splitting_coefficient_α_eV_Å": 0}, "ground_state": {"method": "r²SCAN", "program": "dft", "energy_above_hull_meV_per_atom": 49, "magnetic_order": "none"}, "notes_on_the_results": {"notes": ["Without the coupling, neither edge is a threefold level that lies clear of the other bands, so no split-off energy is given."]}, "run_times": {"this_property": ["r²SCAN+SOC single point with band energies (14 atoms, 48 k-points, with a search for the band edges over many further k-points): 19 s on 16 vCPUs (Intel Xeon)."]}}